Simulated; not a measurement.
{"formula": "InAl3P4", "space_group": "P-43m", "property": "electric field gradients and quadrupole couplings", "method": {"name": "r²SCAN", "program": "dft", "known_error": "In our tests on 74 crystals, 83 quadrupole couplings of various elements lay typically 10% from the measured ones, and within 25% four times in five, though small ones can be far off."}, "notes": ["The gradients are for atoms at rest. Vzz is the tensor's principal value of largest size. A coupling is the size of eQVzz/h, for the isotope's tabulated quadrupole moment Q (Stone, IAEA, INDC(NDS)-0833, 2021).", "Spin–orbit coupling is left out, which can move the gradients at and beside In. In our tests it moved some heavy elements' by next to nothing, and Bi's in Bi₂Se₃ by over half.", "The remaining notes are on the crystal's structure and ground state.", "The gap in r²SCAN is typically 20 to 30% too narrow, by our tests."], "values": {"sites": {"In": {"Vzz_1e21_V_per_m2": 0.0}, "Al": {"Vzz_1e21_V_per_m2": -0.66, "asymmetry": 0.0, "Vzz_axis": "along ⟨100⟩", "isotope": "27Al", "quadrupole_coupling_size_MHz": 2.35, "highest_NQR_line_MHz": 0.705}, "P": {"Vzz_1e21_V_per_m2": 1.16, "asymmetry": 0.0}}}, "structure": {"cell": {"a": 5.58}, "sites": [["In", "1a", 0, 0, 0], ["Al", "3c", 0, 0.5, 0.5], ["P", "4e", 0.261, 0.261, 0.261]], "relaxed_in": "r²SCAN", "starting_structure": "an ordered model of a disordered alloy, made by putting other elements into a structure from the Materials Project or the Crystallography Open Database and relaxing it with the learned potential PET-OMat"}, "ground_state": {"method": "r²SCAN", "program": "dft", "energy_above_hull_meV_per_atom": 12, "magnetic_order": "none"}, "notes_on_the_results": {"notes": ["Among the atoms of Al, Vzz lies along 3 different directions.", "By Löwdin's projections, Al's p orbital along the axis of Vzz holds 0.60 electrons, and the two across it 0.56 each on average. These counts move charge from anions to cations, so they compare only between sites with like neighbours, and to about 0.03 electron. In our tests an imbalance of under 0.2 electron followed the gradient poorly."]}, "run_times": {"this_property": ["r²SCAN single point with electric field gradients (8 atoms, 256 k-points): 4 s on 4 vCPUs (AMD EPYC).", "r²SCAN single point (8 atoms, 256 k-points): 5 s on 4 vCPUs (AMD EPYC).", "Together these used 36 vCPU-seconds."]}}